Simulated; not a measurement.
{"formula": "V4WFe", "space_group": "P4/mmm", "property": "altermagnetism and spin splitting", "method": {"name": "r²SCAN", "program": "dft", "known_error": "Its classing of a given order agreed with a second analysis for all 137 antiferromagnets in our tests, so it is as sure as the calculated order and structure."}, "notes": ["The values leave out spin–orbit coupling.", "The remaining notes are on the crystal's structure and ground state.", "r²SCAN puts the magnetic metals Cr, Fe and Co too low in energy beside many of their compounds, so one that has been made can seem unstable, most of all where that element is among its competing phases.", "r²SCAN can give a metal moments that are too large, or that the real one lacks, and can choose the wrong order."], "structure": {"cell": {"a": 3.001, "c": 8.952}, "sites": [["V", "2g", 0, 0, 0.34], ["V", "2h", 0.5, 0.5, 0.1731], ["W", "1a", 0, 0, 0], ["Fe", "1d", 0.5, 0.5, 0.5]], "relaxed_in": "r²SCAN", "starting_structure": "a calculated one from the Alexandria database"}, "values": {"is_altermagnet": false, "largest_spin_moment_within_a_sphere_μB": 2.26}, "ground_state": {"method": "r²SCAN", "program": "dft", "energy_above_hull_meV_per_atom": 5, "magnetic_order": "antiferromagnetic"}, "notes_on_the_results": {"notes": ["In the calculated order, spins are opposed in all of the Fe–V1 pairs at 2.56 Å and in none of the V1–V1 pairs at 2.87 Å. An element's sites are numbered as they come in the structure. The real crystal's pattern can be another.", "It isn't an altermagnet, since a translation takes one spin's atoms to the other's, which makes the two spins' bands the same at every k-point. None of the orders that were searched is one."]}}